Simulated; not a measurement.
{"formula": "La3Sc2Mg3", "space_group": "Immm", "property": "Bader charges", "method": {"name": "r²SCAN, with Bader's analysis of the density", "program": "our DFT code", "known_error": "In our tests on over 100 crystals, our DFT code's and VASP's mean charges of an element differed by 0.01 e in the median, and by about 0.3 e at most, in perchlorates, where our DFT code's match a calculation with all the electrons."}, "notes": ["Sites are numbered by element in the order of the structure's list, and are given only where an element's atoms differ by 0.05 e or more.", "A Bader charge is not an oxidation state: in a salt it's usually smaller, and in an alloy it also counts how the atoms share the space.", "Our own script averages the atoms' charges, and gives any maximum of the density on a bond between two like atoms of a non-metal or metalloid to those atoms.", "Electrons between the atoms, as in an electride, count as an atom's unless the density has a maximum there.", "The remaining notes are on the crystal's structure and ground state.", "r²SCAN can give a metal moments that are too large, or that the real one lacks, and can choose the wrong order."], "structure": {"cell": {"a": 3.726, "b": 5.643, "c": 22.492}, "sites": [["La", "2a", 0, 0, 0], ["La", "4j", 0.5, 0, 0.3702], ["Sc", "4i", 0, 0, 0.239], ["Mg", "2c", 0.5, 0.5, 0], ["Mg", "4j", 0.5, 0, 0.1288]], "relaxed_in": "r²SCAN", "starting_structure": "a calculated one from the Alexandria database"}, "values": {"mean_charges_e": {"La": 0.49, "Sc": 0.16, "Mg": -0.6}, "charges_of_unlike_sites_e": {"La1": 0.57, "La2": 0.45}, "mean_basin_volumes_Å3": {"La": 32.8, "Sc": 26.6, "Mg": 28.3}}, "ground_state": {"method": "r²SCAN", "program": "our DFT code", "energy_above_hull_meV_per_atom": 64, "magnetic_order": "antiferromagnetic"}, "run_times": {"this_property": ["Our DFT code, r²SCAN single point with Bader charges (16 atoms, 240 k-points, spin-polarised): 3.2 min on 16 vCPUs (AMD EPYC)."]}}